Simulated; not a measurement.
{"formula": "Ca2Ni3Cu4", "space_group": "Fmmm", "property": "relaxed structure and formation energy", "method": {"name": "r²SCAN", "program": "dft", "known_error": "On alloys and other crystals with few anions or none in our tests, it missed measured formation enthalpies by 0.05 eV per atom and volumes by 1.5% on average. Its competing phases and elements may have used any of our builds. Put on one zero, their energies agreed within 0.13 meV per atom in nine of ten, but about one magnetic run in fifty ended in another state."}, "notes": ["A learned potential took the relaxation's first steps, and DFT finished it. No distortion of lower symmetry was looked for, except any that an order of spins or orbitals brings, so the crystal may be unstable against one.", "The hull is built from a list of measured and predicted phases of these elements, in the same method. Most of those were relaxed by a learned potential and then loosely by DFT, which in a few left the potential's cell as it was.", "In our tests the cohesive energies of 22 transition metals missed by 0.4 eV per atom on average, and a compound carries its elements' errors in proportion.", "The states at the Fermi level are averaged over about 0.1 eV.", "A label such as Ni1 counts that element's sites, in the structure's order.", "The formation energy is relative to fcc Ca, ferromagnetic fcc Ni and fcc Cu.", "Our list of phases has no other structure of this formula, so none was compared."], "caution": "Some of these results are doubtful; see the notes after them.", "values": {"formation_energy_eV_per_atom": -0.074, "energy_above_hull_meV_per_atom": 44, "cohesive_energy_eV_per_atom": 3.82, "band_gap_eV": 0.0, "states_at_fermi_level_per_eV_per_atom": 0.45, "unenhanced_sommerfeld_coefficient_mJ_per_K2_per_mol_of_atoms": 1.06, "density_g_per_cm3": 6.44, "volume_Å3_per_atom": 14.62, "magnetic_order": "none", "dimensions_of_bonding": 3, "is_polar": false, "nearest_neighbours_Å": {"Ni–Ni": 2.41, "Cu–Cu": 2.44, "Ca–Cu": 2.84}, "neighbours": {"Ca": "8 Cu (2 at 2.84, 4 at 2.91 and 2 at 2.99 Å), 6 Ni (2 at 2.91 and 4 at 2.99 Å) and 1 Ca at 3.27 Å", "Ni1": "4 Ni at 2.51 Å, 4 Cu at 2.59 Å and 4 Ca at 2.91 Å [icosahedron]", "Ni2": "4 Ni (2 at 2.41 and 2 at 2.51 Å), 4 Cu at 2.45 Å and 4 Ca at 2.99 Å [icosahedron]", "Cu": "3 Cu (1 at 2.44 and 2 at 2.70 Å), 3 Ni (2 at 2.45 and 1 at 2.59 Å) and 4 Ca (1 at 2.84, 2 at 2.91 and 1 at 2.99 Å)"}, "lowest_mixture_of_other_formulas": [{"formula": "CaCu5", "space_group": "P6/mmm", "share_of_atoms": 0.444, "formation_energy_eV_per_atom": -0.115, "structure_is_from": "the Materials Project"}, {"formula": "Ca3Ni7Cu2", "space_group": "R-3m", "share_of_atoms": 0.444, "formation_energy_eV_per_atom": -0.12, "structure_is_from": "OQMD"}, {"formula": "CaNi2", "space_group": "Fd-3m", "share_of_atoms": 0.111, "formation_energy_eV_per_atom": -0.121, "structure_is_from": "the Materials Project"}], "energy_above_that_mixture_meV_per_atom": 44}, "structure": {"cell": {"a": 4.814, "b": 8.794, "c": 12.431}, "sites": [["Ca", "8i", 0, 0, 0.3683], ["Ni", "4a", 0, 0, 0], ["Ni", "8e", 0.25, 0.25, 0], ["Cu", "16m", 0, 0.181, 0.1647]], "relaxed_in": "r²SCAN", "before_relaxation": {"source": "a calculated one from the Alexandria database", "space_group": "Fmmm", "cell": {"a": 4.887, "b": 8.85, "c": 12.575}, "sites": [["Ca", "8i", 0, 0, 0.3691], ["Ni", "4a", 0, 0, 0], ["Ni", "8e", 0.25, 0.25, 0], ["Cu", "16m", 0, 0.1782, 0.165]]}}, "notes_on_the_results": {"notes": ["In a separate calculation of its elastic constants at 0 K, a strain lowered the structure's energy, so it came out mechanically unstable. These values are for it undistorted.", "The relaxed crystal is itself among the listed phases, one from Alexandria.", "No lower state came from starting with parallel or opposed spins."]}, "run_times": {"relaxation_and_ground_state": ["The learned potential PET-OMat, first guess at the structure, which DFT may not use (9 atoms): 10 s on 4 vCPUs (AMD EPYC).", "r²SCAN single point, 8 runs (9 atoms): from 10 s (240 k-points, light settings) to 25 s (240 k-points, spin-polarised, light settings) on 4 vCPUs (AMD EPYC), summing to 2.4 min.", "r²SCAN single point, 3 runs (18 atoms, 120 k-points, spin-polarised, light settings): 15 to 23 s each on 16 vCPUs (AMD EPYC), summing to 54 s.", "r²SCAN relaxation (9 atoms, 324 k-points, 5 steps): 13 s on 16 vCPUs (AMD EPYC).", "r²SCAN single point with band energies (9 atoms, 375 k-points, bands at 298 k-points): 11 s on 16 vCPUs (AMD EPYC).", "Together these used 31 vCPU-minutes."]}}